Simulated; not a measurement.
{"subject": "A step of wet etching: the Si–Ge bond of SiH₂(OH)–Ge(GeH₃)₃, attacked in water by OH⁻, with 3 further water molecules", "context": "The cluster is a free molecule that stands for one site of SiGe, with no lattice to hold it. The etchant is met in TMAH, KOH and ammonia baths. Clusters and etchants are crossed systematically, so this needn't be a workable etch, and one step's rate isn't a film's etch rate.", "cluster_smiles": "O[SiH2:1][Ge:2]([GeH3])([GeH3])[GeH3]", "etchant_smiles": "[OH-:3]", "numbered_atoms": "1 is the centre, 2 leaves it, and 3 or an atom like it attacks. Protons on N, O, S and halogens are free to move, so the names are of the starting forms.", "total_charge": -1, "method": {"search": "A learned potential (OrbMol-v2), with a correction for the solvent that we fitted to DFT, searched at random for the complexes, intermediates and saddles, with protons passing directly or by way of the other molecules. It kept only paths on which the named etchant breaks the named bond, though a water may bind the centre too, and which leave the cluster's other bonds whole. So an attack by another of the molecules, on another bond or on a capping group may be faster. Most of that search ran on a quicker network that we taught to copy the potential, which then refined the lowest. All structures are closed shells, so no path by way of radicals, or of the solid's own electrons and holes, was searched.", "structures_and_vibrations": "B3LYP-D4 in PySCF, in a C-PCM continuum of water with SMD's radii (but at least 2 Å for metals), then converged the lowest candidates, followed each saddle downhill to both its ends by relaxations in short steps, and gave the vibrations, by differences of its forces. Its basis is def2-SVP on H to F, and def2-TZVP on heavier atoms without the main groups' f functions, with diffuse functions on N, chalcogens and halogens. Every structure, vibration and energy here is from DFT or beyond. ", "energies": "Final energies are single points by PySCF, in the def2-TZVPD basis with density fitting, in SMD's continuum of water at 25 °C, with SMD18's radii for Br and I and at least 2 Å for each metal. Elements past Kr have def2's scalar-relativistic core potentials, and there is no other relativity, no spin–orbit coupling and no counterpoise correction. The second continuum is C-PCM, with 1.2 times the van der Waals radii (1.32 Å for H, and at least 2.4 Å for metals) and no surface tensions. The values in a vacuum are on the same structures. There most ions with two or more negative charges don't bind their last electrons, which only the basis holds in. CCSD(T) is a composite estimate of its basis limit in a vacuum, with ωB97M-V's solvation energy added: Hartree–Fock in quadruple zeta, MP2's correlation extrapolated from triple and quadruple zeta (both by PySCF), and Psi4's DLPNO-CCSD(T) less its local MP2 in triple zeta, with its normal cut-offs, but for a tight one on pairs and looser ones on triples. The bases are jun-cc-pV(n+d)Z for H, B to F and Al to Cl, cc-pwCVnZ for the d block, and aug-cc-pwCVnZ less its highest diffuse shell for the heavier p block, with core potentials from Cu on. The d block's outer cores and the heavier p block's d shells are correlated, and other cores are frozen. On 14 small reactions of ours, the local approximation was 0.014 eV (0.6% of their mean size) from canonical CCSD(T) on average, and at most 0.04 eV (3%), and bound every complex a little too weakly.", "charges_and_bond_orders": "Charges, Wiberg's bond orders (both in intrinsic atomic orbitals) and frontier levels are ωB97M-V's in SMD. Atoms are numbered by their lines in that point's own structure, and angles are in degrees.", "free_energies": "A free energy adds to each method's energy the zero-point and thermal terms of a rigid rotor and harmonic oscillator, with Grimme's free-rotor entropy for soft modes, at 1 mol/L. Each state is the lowest arrangement that was found for it, with no symmetry number or entropy of conformers, so values are for one bond. Changes of conformer and of hydrogen bonds, the moves of protons away from an intermediate's centre or within the reactants' and products' complexes, and a metal's uptake of water are all taken to be fast.", "barriers_and_rates": "The barrier is the largest rise in free energy along the path, from the separate reactants, their complex, or any intermediate that is reached before that rise's top. B3LYP-D4, with estimated thermal terms, judges which minima off the path are so reached. But where such a minimum seemed deep enough to raise the barrier, and its way in lay within about 30 kJ/mol of that top, ωB97M-V at 25 °C settles it for all methods. Every method's barrier is along the path that is lowest by ωB97M-V, which needn't be its own lowest. Rates are Eyring's, with no tunnelling or recrossing. The continuum is that of pure water at 25 °C at every temperature, which is a rough stand-in for a hot or concentrated bath, and its own entropy is counted in the energy. Bringing molecules together costs a gas's entropy here, so a barrier from the separate reactants probably grows too fast with temperature, by roughly 15 kJ/mol in 100 K, and these rates give no reliable activation energy."}, "known_errors": "These calculations missed their check against measurements, in every method. On 31 measured rates of molecules in water, ωB97M-V's barriers are 13 kJ/mol (17%) off on average, which is over a hundredfold in rate. It orders 49 of 53 clearly different pairs of molecules' rates rightly, but its differences are about as far off as the measured ones are large. Against 19 etch rates of Si, Ge and their compounds, each taken as one site's barrier, it's 27 kJ/mol (30%) off, and orders only 16 of 21 clear pairs rightly, so it doesn't predict selectivities. Its 22 activation energies are 30 kJ/mol (51%) too low on average. No molecule tested an oxidation, fluoride's attack on Si, or any bond of Si or Ge but Si–O, and nothing tested HfO₂, ZrO₂, a low-k film or any III–V compound but AlN. For bonds of Ge, ωB97M-V rightly makes SiGe slower than Si in TMAH, but with a barrier 40 kJ/mol (46%) too high. That of Ge in H₂O₂ is 57 (83%) too high, which wrongly makes it slower than Si there, though it really etches far faster. Water's own path also runs in such a bath, so a barrier above water's doesn't mean that this etchant slows the step. In our own tests, three new searches in place of the one, with an earlier and less thorough way of following them up, moved 102 barriers by 4 kJ/mol (6%) on average, 13 of them by over 10, and by at most 26. Converging and vibrating the structures again in a triple-zeta basis on every atom moved 21 smaller cases' barriers by 1.2 kJ/mol (1.4%) on average, and by at most 4. The forces leave out the grid's response. Adding it, on a finer grid, moved 34 structures' free energies by 0.3 kJ/mol on average (0.4% of a typical barrier), and by at most 3.", "separate_reactants": {"about": "The zero of every level is the cluster alone at 1 mol/L, and the etchant together with its waters at 1 mol/L, each in the continuum.", "cluster": {"centre": "Si2", "centre's_charge": 0.93, "centre's_neighbours": [{"atoms": "Si2–Ge3", "group": "Ge(Ge)(Ge)(Ge), which leaves", "length_ang": 2.387, "bond_order": 0.94, "charge": -0.2}, {"atoms": "Si2–O1", "group": "OH", "length_ang": 1.671, "bond_order": 0.75, "charge": -0.91, "hydrogen_bonds_accepted": 0, "angle_from_the_leaving_atom": 111}, {"atoms": "Si2–H8", "group": "H", "length_ang": 1.483, "bond_order": 0.93, "charge": -0.15, "angle_from_the_leaving_atom": 112}, {"atoms": "Si2–H9", "group": "H", "length_ang": 1.49, "bond_order": 0.9, "charge": -0.18, "angle_from_the_leaving_atom": 110}], "highest_filled_eV": -9.158, "lowest_empty_eV": 0.782, "imaginary_modes_counted_as_real_per_cm": ["22i"]}, "etchant_with_its_waters": {"molecules": "OH⁻ + 3 H₂O", "highest_filled_eV": -9.85}}, "mechanism": "associative: the centre takes a new group, and the bond breaks afterwards", "lowest_path_found": [{"point": "the reactants' complex", "molecules": "Ge₄SiH₁₁O⁻ + 4 H₂O", "free_energy_at_25_C_kJ_per_mol": {"ωB97M-V": -12.0, "PBE0-D3(BJ)": -14.0, "r²SCAN-D4": -15.9, "LC-ωPBE-D3(BJ)": -8.0, "ωB97M-V in C-PCM": -12.2}, "energy_without_thermal_terms_by_ωB97M-V_kJ_per_mol": -83.4, "centre": "Si2", "centre's_charge": 0.94, "centre's_neighbours": [{"atoms": "Si2–Ge3", "group": "Ge(Ge)(Ge)(Ge), which leaves", "length_ang": 2.403, "bond_order": 0.9, "charge": -0.21}, {"atoms": "Si2–O1", "group": "O", "length_ang": 1.613, "bond_order": 0.91, "charge": -1.03, "hydrogen_bonds_accepted": 3, "angle_from_the_leaving_atom": 111}, {"atoms": "Si2–H12", "group": "H", "length_ang": 1.498, "bond_order": 0.88, "charge": -0.19, "angle_from_the_leaving_atom": 108}, {"atoms": "Si2–H13", "group": "H", "length_ang": 1.498, "bond_order": 0.88, "charge": -0.2, "angle_from_the_leaving_atom": 106}], "imaginary_modes_counted_as_real_per_cm": ["35i"]}, {"point": "saddle 1", "what": "Between the two ends of its descents, Si2–O7 forms.", "unstable_mode_per_cm": "94i", "that_mode_mostly_changes": ["Si2–O7"], "free_energy_at_25_C_kJ_per_mol": {"ωB97M-V": 41.2, "PBE0-D3(BJ)": 45.3, "r²SCAN-D4": 38.0, "LC-ωPBE-D3(BJ)": 48.1, "ωB97M-V in C-PCM": 39.3}, "energy_without_thermal_terms_by_ωB97M-V_kJ_per_mol": -33.5, "centre": "Si2", "centre's_charge": 0.93, "centre's_neighbours": [{"atoms": "Si2–Ge3", "group": "Ge(Ge)(Ge)(Ge), which leaves", "length_ang": 2.389, "bond_order": 0.92, "charge": -0.18}, {"atoms": "Si2–O1", "group": "OH", "length_ang": 1.67, "bond_order": 0.74, "charge": -0.9, "hydrogen_bonds_accepted": 0, "angle_from_the_leaving_atom": 117}, {"atoms": "Si2–O7", "group": "OH", "length_ang": 2.678, "bond_order": 0.11, "charge": -0.93, "hydrogen_bonds_accepted": 2, "angle_from_the_leaving_atom": 84}, {"atoms": "Si2–H12", "group": "H", "length_ang": 1.499, "bond_order": 0.88, "charge": -0.2, "angle_from_the_leaving_atom": 102}, {"atoms": "Si2–H13", "group": "H", "length_ang": 1.483, "bond_order": 0.9, "charge": -0.18, "angle_from_the_leaving_atom": 114}]}, {"point": "intermediate 1", "what": "an adduct", "molecules": "Ge₄SiH₁₃O₂⁻ + 3 H₂O", "free_energy_at_25_C_kJ_per_mol": {"ωB97M-V": 9.3, "PBE0-D3(BJ)": 16.1, "r²SCAN-D4": 13.5, "LC-ωPBE-D3(BJ)": 17.5, "ωB97M-V in C-PCM": 7.0}, "energy_without_thermal_terms_by_ωB97M-V_kJ_per_mol": -76.3, "centre": "Si2", "centre's_charge": 0.98, "centre's_neighbours": [{"atoms": "Si2–Ge3", "group": "Ge(Ge)(Ge)(Ge), which leaves", "length_ang": 2.442, "bond_order": 0.84, "charge": -0.2}, {"atoms": "Si2–O1", "group": "OH", "length_ang": 1.832, "bond_order": 0.5, "charge": -0.91, "hydrogen_bonds_accepted": 1, "angle_from_the_leaving_atom": 91}, {"atoms": "Si2–O7", "group": "OH", "length_ang": 1.832, "bond_order": 0.5, "charge": -0.92, "hydrogen_bonds_accepted": 1, "angle_from_the_leaving_atom": 93}, {"atoms": "Si2–H12", "group": "H", "length_ang": 1.496, "bond_order": 0.88, "charge": -0.21, "angle_from_the_leaving_atom": 112}, {"atoms": "Si2–H13", "group": "H", "length_ang": 1.488, "bond_order": 0.88, "charge": -0.2, "angle_from_the_leaving_atom": 126}]}, {"point": "saddle 2", "what": "Between the two ends of its descents, Si2–Ge3 breaks.", "unstable_mode_per_cm": "95i", "that_mode_mostly_changes": ["Si2–Ge3"], "free_energy_at_25_C_kJ_per_mol": {"ωB97M-V": 19.1, "PBE0-D3(BJ)": 21.5, "r²SCAN-D4": 19.0, "LC-ωPBE-D3(BJ)": 34.0, "ωB97M-V in C-PCM": 14.1}, "energy_without_thermal_terms_by_ωB97M-V_kJ_per_mol": -62.7, "centre": "Si2", "centre's_charge": 1.09, "centre's_neighbours": [{"atoms": "Si2–Ge3", "group": "Ge(Ge)(Ge)(Ge), which leaves", "length_ang": 2.581, "bond_order": 0.66, "charge": -0.27}, {"atoms": "Si2–O1", "group": "OH", "length_ang": 1.759, "bond_order": 0.59, "charge": -0.88, "hydrogen_bonds_accepted": 1, "angle_from_the_leaving_atom": 87}, {"atoms": "Si2–O7", "group": "OH", "length_ang": 1.759, "bond_order": 0.59, "charge": -0.88, "hydrogen_bonds_accepted": 1, "angle_from_the_leaving_atom": 87}, {"atoms": "Si2–H12", "group": "H", "length_ang": 1.493, "bond_order": 0.86, "charge": -0.22, "angle_from_the_leaving_atom": 98}, {"atoms": "Si2–H13", "group": "H", "length_ang": 1.508, "bond_order": 0.81, "charge": -0.25, "angle_from_the_leaving_atom": 156}], "other_imaginary_modes_counted_as_real_per_cm": ["61i", "41i"]}, {"point": "intermediate 2", "what": "an intermediate with the bond broken and a new group on the centre", "molecules": "Ge₄H₉⁻ + SiH₄O₂ + 3 H₂O", "free_energy_at_25_C_kJ_per_mol": {"ωB97M-V": -55.1, "PBE0-D3(BJ)": -45.5, "r²SCAN-D4": -52.5, "LC-ωPBE-D3(BJ)": -24.0, "ωB97M-V in C-PCM": -70.2}, "energy_without_thermal_terms_by_ωB97M-V_kJ_per_mol": -131.1, "centre": "Si2", "centre's_charge": 1.37, "centre's_neighbours": [{"atoms": "Si2–Ge3", "group": "Ge(Ge)(Ge)(Ge), which leaves", "length_ang": 4.106, "bond_order": 0, "charge": -0.43}, {"atoms": "Si2–O1", "group": "OH", "length_ang": 1.659, "bond_order": 0.74, "charge": -0.89, "hydrogen_bonds_accepted": 1, "angle_from_the_leaving_atom": 51}, {"atoms": "Si2–O7", "group": "OH", "length_ang": 1.639, "bond_order": 0.79, "charge": -0.95, "hydrogen_bonds_accepted": 0, "angle_from_the_leaving_atom": 100}, {"atoms": "Si2–H12", "group": "H", "length_ang": 1.477, "bond_order": 0.9, "charge": -0.19, "angle_from_the_leaving_atom": 151}, {"atoms": "Si2–H13", "group": "H", "length_ang": 1.482, "bond_order": 0.86, "charge": -0.22, "angle_from_the_leaving_atom": 68}]}, {"point": "saddle 3", "what": "Between the two ends of its descents, H11 moves from O1 to Ge3.", "unstable_mode_per_cm": "1191i", "that_mode_mostly_changes": ["O1–H11", "Ge3–H11"], "free_energy_at_25_C_kJ_per_mol": {"ωB97M-V": -20.1, "PBE0-D3(BJ)": -17.7, "r²SCAN-D4": -33.6, "LC-ωPBE-D3(BJ)": -2.6, "ωB97M-V in C-PCM": -28.2}, "energy_without_thermal_terms_by_ωB97M-V_kJ_per_mol": -85.7, "centre": "Si2", "centre's_charge": 1.34, "centre's_neighbours": [{"atoms": "Si2–Ge3", "group": "GeH(Ge)(Ge)(Ge), which leaves", "length_ang": 4.052, "bond_order": 0, "charge": -0.23}, {"atoms": "Si2–O1", "group": "O", "length_ang": 1.619, "bond_order": 0.87, "charge": -1.02, "hydrogen_bonds_accepted": 2, "angle_from_the_leaving_atom": 44}, {"atoms": "Si2–O7", "group": "OH", "length_ang": 1.658, "bond_order": 0.74, "charge": -0.96, "hydrogen_bonds_accepted": 0, "angle_from_the_leaving_atom": 111}, {"atoms": "Si2–H12", "group": "H", "length_ang": 1.487, "bond_order": 0.87, "charge": -0.22, "angle_from_the_leaving_atom": 144}, {"atoms": "Si2–H13", "group": "H", "length_ang": 1.494, "bond_order": 0.84, "charge": -0.25, "angle_from_the_leaving_atom": 69}], "other_changing_bonds": [{"atoms": "O1–H11", "length_ang": 1.346, "bond_order": 0.3}, {"atoms": "Ge3–H11", "length_ang": 1.75, "bond_order": 0.62}]}, {"point": "the products' complex", "molecules": "Ge₄H₁₀ + SiH₃O₂⁻ + 3 H₂O", "free_energy_at_25_C_kJ_per_mol": {"ωB97M-V": -80.8, "PBE0-D3(BJ)": -61.0, "r²SCAN-D4": -76.5, "LC-ωPBE-D3(BJ)": -69.1, "ωB97M-V in C-PCM": -72.8}, "energy_without_thermal_terms_by_ωB97M-V_kJ_per_mol": -151.9, "centre": "Si2", "centre's_charge": 1.34, "centre's_neighbours": [{"atoms": "Si2–Ge3", "group": "GeH(Ge)(Ge)(Ge), which leaves", "length_ang": 4.167, "bond_order": 0, "charge": 0.01}, {"atoms": "Si2–O1", "group": "OH", "length_ang": 1.667, "bond_order": 0.72, "charge": -0.95, "hydrogen_bonds_accepted": 0}, {"atoms": "Si2–O7", "group": "O", "length_ang": 1.6, "bond_order": 0.95, "charge": -1.09, "hydrogen_bonds_accepted": 2}, {"atoms": "Si2–H12", "group": "H", "length_ang": 1.497, "bond_order": 0.84, "charge": -0.24}, {"atoms": "Si2–H13", "group": "H", "length_ang": 1.497, "bond_order": 0.82, "charge": -0.27}]}], "barrier": {"at_25_C_kJ_per_mol": {"ωB97M-V": 53.2, "PBE0-D3(BJ)": 59.2, "r²SCAN-D4": 53.9, "LC-ωPBE-D3(BJ)": 56.1, "ωB97M-V in C-PCM": 51.5}, "range_over_the_methods_kJ_per_mol": 7.7, "that_range_as_percent_of_ωB97M-V's_barrier": 14, "by_ωB97M-V_it_runs": "from the reactants' complex to saddle 1", "its_parts_by_ωB97M-V_kJ_per_mol": {"energy_in_a_vacuum": 39.9, "the_continuum": 10.0, "zero_point_energy": -2.6, "thermal_enthalpy": -3.6, "minus_T_times_entropy": 9.5}, "the_same_rise_by_the_structures'_B3LYP-D4_kJ_per_mol": 63.7}, "rates": [{"celsius": 25, "barrier_by_ωB97M-V_kJ_per_mol": 53.2, "log10_of_the_rate_per_second_with_1_mol_per_L_of_etchant": {"ωB97M-V": 3.5, "PBE0-D3(BJ)": 2.4, "r²SCAN-D4": 3.4, "LC-ωPBE-D3(BJ)": 3.0, "ωB97M-V in C-PCM": 3.8}, "log10_of_the_dilute_rate_constant_from_the_separate_reactants_by_ωB97M-V_L_per_mol_s": 5.6}, {"celsius": 80, "barrier_by_ωB97M-V_kJ_per_mol": 54.5, "log10_of_the_rate_per_second_with_1_mol_per_L_of_etchant": {"ωB97M-V": 4.8, "PBE0-D3(BJ)": 3.9, "r²SCAN-D4": 4.7, "LC-ωPBE-D3(BJ)": 4.0, "ωB97M-V in C-PCM": 5.0}}], "another_path": {"mechanism": "direct: no adduct of the new group was found to lie on the path", "points": ["the reactants' complex", {"point": "saddle 4", "what": "Between the two ends of its descents, Si2–O7 forms and Si2–Ge3 breaks.", "unstable_mode_per_cm": "80i", "that_mode_mostly_changes": ["Si2–O7"], "free_energy_at_25_C_kJ_per_mol": {"ωB97M-V": 50.4, "PBE0-D3(BJ)": 52.0, "r²SCAN-D4": 43.6, "LC-ωPBE-D3(BJ)": 58.0, "ωB97M-V in C-PCM": 38.1}, "energy_without_thermal_terms_by_ωB97M-V_kJ_per_mol": -17.3, "centre": "Si2", "centre's_charge": 0.96, "centre's_neighbours": [{"atoms": "Si2–Ge3", "group": "Ge(Ge)(Ge)(Ge), which leaves", "length_ang": 2.407, "bond_order": 0.89, "charge": -0.19}, {"atoms": "Si2–O1", "group": "OH", "length_ang": 1.653, "bond_order": 0.78, "charge": -0.93, "hydrogen_bonds_accepted": 0, "angle_from_the_leaving_atom": 101}, {"atoms": "Si2–O7", "group": "OH", "length_ang": 2.747, "bond_order": 0.1, "charge": -0.94, "hydrogen_bonds_accepted": 2, "angle_from_the_leaving_atom": 175}, {"atoms": "Si2–H12", "group": "H", "length_ang": 1.482, "bond_order": 0.89, "charge": -0.18, "angle_from_the_leaving_atom": 105}, {"atoms": "Si2–H13", "group": "H", "length_ang": 1.482, "bond_order": 0.89, "charge": -0.18, "angle_from_the_leaving_atom": 105}]}, "intermediate 2", "saddle 3", "the products' complex"], "barrier_at_25_C_kJ_per_mol": {"ωB97M-V": 62.4, "PBE0-D3(BJ)": 66.0, "r²SCAN-D4": 59.4, "LC-ωPBE-D3(BJ)": 66.0, "ωB97M-V in C-PCM": 50.4}}, "net_reaction": {"about": "That bond's reaction with the neutral reagent, between separate molecules in the continuum with no explicit water, each at 1 mol/L but for water, which is pure. Against eight measured equilibria, ωB97M-V's net reactions are 28 kJ/mol (109%) too favourable for the four in which HF replaces a borate's OH, and 6 (47%) off on average for the rest.", "smiles": "O + O[SiH2][Ge]([GeH3])([GeH3])[GeH3] >> O[SiH2]O + [GeH3][GeH]([GeH3])[GeH3]", "free_energy_at_25_C_kJ_per_mol": {"ωB97M-V": -88.9, "PBE0-D3(BJ)": -70.8, "r²SCAN-D4": -84.4, "LC-ωPBE-D3(BJ)": -77.0, "CCSD(T)": -84.1, "ωB97M-V in C-PCM": -93.9}, "energy_without_thermal_terms_by_ωB97M-V_kJ_per_mol": -69.6}, "other_saddles_or_held_points": {"about": "These are the structures' own B3LYP-D4 energies, with no thermal terms, above the reactants' complex. None is on the paths above.", "list": [{"between": ["intermediate 2", "an intermediate with the bond broken and a new group on the centre"], "is_a_saddle": true, "energy_kJ_per_mol": 44.2, "changing_bonds_ang": ["O–H 1.29", "O–H 1.62", "O–H 1.15"]}, {"between": ["the reactants' complex", "an intermediate with the bond broken and a new group on the centre"], "is_a_saddle": true, "energy_kJ_per_mol": 85.9, "changing_bonds_ang": ["Si–Ge 2.76", "Si–O 1.98"]}]}, "starts_in_the_search": 8463, "series": ["SiH₂(OH) bound to a larger piece of Si or SiGe, in which what changes is the group that leaves", "SiH₂(OH)–Ge(GeH₃)₃ with each etchant"], "structures_ang": {"the separate cluster": ["O -2.605 1.214 1.399", "Si -1.359 1.763 0.431", "Ge 0.138 -0.005 -0.145", "Ge 2.057 0.851 -1.386", "Ge 0.917 -1.064 1.913", "Ge -1.020 -1.677 -1.494", "H -2.370 0.685 2.178", "H -2.038 2.332 -0.759", "H -0.616 2.856 1.118", "H 1.610 1.502 -2.712", "H 2.820 1.908 -0.560", "H 3.032 -0.299 -1.718", "H 1.787 -2.298 1.595", "H -0.278 -1.527 2.774", "H 1.761 -0.081 2.753", "H -0.072 -2.844 -1.841", "H -1.530 -1.062 -2.815", "H -2.233 -2.254 -0.732"], "the reactants' complex": ["O 0.950 1.160 -1.114", "Si -0.123 0.185 -1.820", "Ge -1.083 -1.340 -0.230", "Ge -3.186 -2.300 -1.015", "Ge 0.392 -3.206 0.319", "Ge -1.551 -0.166 1.861", "O 2.039 2.432 2.323", "O 2.664 2.720 -2.392", "O 0.036 3.088 0.456", "O 2.580 0.194 0.725", "H 2.299 1.599 1.868", "H 0.465 -0.631 -2.929", "H -1.268 0.936 -2.428", "H -3.791 -3.259 0.035", "H -2.991 -3.104 -2.321", "H -4.234 -1.199 -1.300", "H 0.905 -3.914 -0.956", "H -0.334 -4.264 1.181", "H 1.631 -2.738 1.119", "H -0.250 0.150 2.631", "H -2.455 -1.003 2.795", "H -2.273 1.176 1.597", "H 1.308 2.762 1.754", "H 2.590 3.576 -1.946", "H 2.003 2.132 -1.921", "H 0.343 2.350 -0.154", "H -0.810 2.779 0.812", "H 1.952 0.519 0.009", "H 2.191 -0.635 1.040"], "saddle 1": ["O 0.606 -0.405 2.183", "Si -0.906 -0.029 1.580", "Ge -1.393 -0.722 -0.653", "Ge -1.050 0.884 -2.454", "Ge -3.742 -1.406 -0.736", "Ge -0.109 -2.739 -1.154", "O 0.790 1.675 0.400", "O 3.904 0.628 1.705", "O 2.135 2.737 2.298", "O 2.584 0.246 -0.741", "H 1.300 0.141 1.778", "H -1.738 -0.973 2.396", "H -1.423 1.318 1.925", "H 0.414 0.909 -2.938", "H -1.429 2.313 -2.004", "H -1.940 0.525 -3.667", "H -4.109 -1.966 -2.129", "H -4.051 -2.505 0.307", "H -4.690 -0.218 -0.450", "H -0.309 -3.813 -0.061", "H 1.408 -2.449 -1.241", "H -0.536 -3.353 -2.505", "H 0.229 2.275 -0.108", "H 3.348 1.379 2.013", "H 3.514 0.403 0.830", "H 1.633 2.586 3.112", "H 1.540 2.369 1.538", "H 2.197 -0.634 -0.859", "H 1.821 0.825 -0.367"], "intermediate 1": ["O -1.982 1.308 1.083", "Si -0.484 1.868 0.190", "Ge 0.676 -0.200 0.776", "Ge 3.013 -0.368 0.065", "Ge 0.741 -0.446 3.214", "Ge -0.327 -2.301 0.031", "O 0.864 2.405 -0.928", "O -3.342 -0.266 -0.593", "O 0.716 0.607 -2.920", "O -1.999 -0.151 -3.081", "H -1.844 1.009 1.994", "H -0.217 2.970 1.166", "H -1.385 2.064 -0.977", "H 3.790 -1.452 0.853", "H 3.143 -0.734 -1.435", "H 3.777 0.965 0.264", "H 1.267 -1.830 3.667", "H 1.649 0.618 3.877", "H -0.668 -0.275 3.836", "H -1.730 -2.538 0.640", "H -0.475 -2.379 -1.505", "H 0.549 -3.505 0.460", "H 1.737 2.460 -0.510", "H -3.265 -1.178 -0.274", "H -2.851 0.281 0.085", "H 0.840 1.283 -2.195", "H 1.267 -0.142 -2.649", "H -2.401 -0.179 -2.185", "H -1.059 0.105 -2.947"], "saddle 2": ["O -1.679 1.433 0.909", "Si -0.253 1.981 0.036", "Ge 0.960 -0.069 1.027", "Ge 3.405 -0.186 0.808", "Ge 0.604 -0.567 3.407", "Ge 0.249 -2.155 -0.055", "O 0.782 1.791 -1.374", "O -3.315 -0.262 -0.458", "O -0.201 0.209 -3.365", "O -2.981 0.450 -3.145", "H -1.508 0.919 1.714", "H 0.377 3.040 0.880", "H -1.206 2.713 -0.876", "H 4.009 -1.552 1.225", "H 3.859 0.062 -0.655", "H 4.119 0.888 1.668", "H 1.152 -1.948 3.849", "H 1.273 0.485 4.328", "H -0.905 -0.561 3.771", "H -1.276 -2.405 0.093", "H 0.530 -2.147 -1.582", "H 0.939 -3.432 0.494", "H 1.643 1.376 -1.211", "H -2.868 -1.119 -0.360", "H -2.736 0.369 0.042", "H 0.158 0.797 -2.652", "H 0.005 -0.688 -3.058", "H -3.130 0.203 -2.204", "H -2.006 0.373 -3.255"], "intermediate 2": ["O 1.418 1.399 -1.667", "Si 1.649 0.131 -2.711", "Ge -1.265 0.661 0.133", "Ge -1.332 -0.443 2.361", "Ge -2.270 -1.288 -1.040", "Ge -3.420 1.864 0.413", "O 2.487 -1.102 -2.029", "O 1.511 -2.132 0.228", "O 3.197 1.784 0.432", "O 2.398 -0.293 2.038", "H 0.610 1.317 -1.082", "H 2.483 0.634 -3.821", "H 0.320 -0.328 -3.181", "H -0.467 0.298 3.428", "H -0.756 -1.890 2.355", "H -2.731 -0.587 3.036", "H -3.558 -1.923 -0.430", "H -1.272 -2.484 -1.143", "H -2.655 -0.988 -2.520", "H -3.321 3.070 1.396", "H -3.945 2.496 -0.911", "H -4.625 1.031 0.950", "H 2.686 0.478 1.488", "H 1.767 -1.470 0.921", "H 0.541 -2.102 0.194", "H 2.632 1.686 -0.369", "H 4.104 1.648 0.118", "H 1.701 0.055 2.615", "H 2.113 -1.523 -1.202"], "saddle 3": ["O 1.726 1.438 -0.818", "Si 1.978 0.948 -2.340", "Ge -1.079 0.775 0.314", "Ge -1.177 0.599 2.759", "Ge -2.067 -1.369 -0.365", "Ge -2.901 2.344 -0.171", "O 2.747 -0.516 -2.465", "O 1.365 -2.617 -1.455", "O 2.852 0.244 1.261", "O 1.421 -2.069 1.211", "H 0.495 1.163 -0.346", "H 2.871 1.883 -3.076", "H 0.669 0.856 -3.053", "H -0.597 1.852 3.466", "H -0.352 -0.605 3.285", "H -2.608 0.414 3.333", "H -3.617 -1.403 -0.292", "H -1.575 -2.553 0.507", "H -1.706 -1.749 -1.828", "H -2.600 3.781 0.333", "H -3.172 2.479 -1.693", "H -4.258 1.944 0.468", "H 1.924 -1.216 1.279", "H 1.328 -2.435 -0.479", "H 0.445 -2.557 -1.756", "H 2.468 0.733 0.474", "H 2.639 0.794 2.030", "H 0.530 -1.856 1.531", "H 2.251 -1.303 -2.115"], "the products' complex": ["O -2.592 -0.938 -1.028", "Si -2.366 -1.624 0.475", "Ge 1.383 -0.014 -0.369", "Ge 0.853 -1.164 -2.450", "Ge 2.991 -1.300 0.929", "Ge 2.226 2.215 -0.870", "O -2.384 -0.586 1.692", "O -1.826 1.691 -1.412", "O -0.282 -0.617 3.306", "O -2.168 1.971 1.264", "H -2.219 -0.040 -1.198", "H -3.469 -2.633 0.543", "H -1.084 -2.396 0.435", "H -0.153 -0.361 -3.300", "H 2.144 -1.336 -3.282", "H 0.265 -2.567 -2.194", "H 4.330 -1.419 0.171", "H 3.271 -0.626 2.291", "H 2.467 -2.727 1.201", "H 1.167 3.026 -1.652", "H 2.567 2.997 0.417", "H 3.500 2.140 -1.737", "H 0.105 0.149 0.474", "H -1.919 1.903 -0.446", "H -0.898 1.874 -1.623", "H 0.465 -0.357 2.746", "H -1.070 -0.616 2.682", "H -2.284 0.978 1.447", "H -3.019 2.376 1.488"], "saddle 4": ["O 1.205 -0.091 0.451", "Si -0.113 0.258 -0.484", "Ge -1.846 -0.946 0.672", "Ge -4.001 -0.719 -0.455", "Ge -2.151 -0.145 2.957", "Ge -1.368 -3.337 0.803", "O 1.713 1.698 -1.948", "O 3.788 0.860 0.297", "O 2.587 3.323 -0.209", "O 3.733 0.243 -2.420", "H 2.099 0.302 0.293", "H -0.098 -0.311 -1.852", "H -0.553 1.674 -0.467", "H -3.947 -1.278 -1.896", "H -4.440 0.760 -0.550", "H -5.115 -1.485 0.295", "H -2.534 1.353 2.978", "H -3.269 -0.918 3.694", "H -0.857 -0.302 3.789", "H -2.483 -4.108 1.548", "H -0.041 -3.609 1.549", "H -1.241 -3.959 -0.607", "H 1.142 2.008 -2.663", "H 3.506 1.802 0.224", "H 3.939 0.587 -0.638", "H 1.888 3.467 0.445", "H 2.159 2.727 -0.945", "H 3.429 -0.668 -2.540", "H 2.869 0.813 -2.320"]}, "run_times": ["search by a learned potential (OrbMol-v2) plus a model of solvation (29 atoms): 631 s on 32 vCPUs (AMD EPYC).", "convergence of saddles, with the descents to their ends, by B3LYP-D4 in C-PCM water, in PySCF, 6 runs (29 atoms): 1,333 to 1,847 s each on 16 vCPUs (AMD EPYC).", "relaxation of the lowest candidates by B3LYP-D4 in C-PCM water, in PySCF, 5 runs (29 atoms): 106 to 1,078 s each on 16 vCPUs (AMD EPYC, Intel Xeon).", "vibrations by B3LYP-D4 in C-PCM water, in PySCF, 8 runs (29 atoms): 658 to 1,488 s each on 32 vCPUs (AMD EPYC, Intel Xeon).", "def2-TZVPD single points in PySCF, in four functionals in SMD water, and in ωB97M-V also in C-PCM and a vacuum, 9 runs (29 atoms): 737 to 1,133 s each on 8 vCPUs (AMD EPYC, Intel Xeon).", "search by a learned potential (OrbMol-v2) plus a model of solvation, 3 runs (11 to 18 atoms): 23 to 298 s each on 16 vCPUs (AMD EPYC).", "relaxation of the lowest candidates by B3LYP-D4 in C-PCM water, in PySCF, 2 runs (14 to 18 atoms): 34 to 351 s each on 8 vCPUs (Intel Xeon).", "vibrations by B3LYP-D4 in C-PCM water, in PySCF, 2 runs (14 to 18 atoms): 192 to 645 s each on 16 vCPUs (AMD EPYC).", "relaxation of the lowest candidates by B3LYP-D4 in C-PCM water, in PySCF, 3 runs (3 to 11 atoms): 17 to 108 s each on 4 vCPUs (AMD EPYC).", "vibrations by B3LYP-D4 in C-PCM water, in PySCF, 3 runs (3 to 11 atoms): 7 to 101 s each on 4 vCPUs (AMD EPYC).", "search by a learned potential (OrbMol-v2) plus a model of solvation, 2 runs (3 to 7 atoms): 10 to 135 s each on 4 vCPUs (AMD EPYC).", "def2-TZVPD single points in PySCF, in four functionals in SMD water, and in ωB97M-V also in C-PCM and a vacuum, 5 runs (3 to 18 atoms): 18 to 554 s each on 4 vCPUs (AMD EPYC, Intel Xeon)."]}